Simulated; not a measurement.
{"formula": "YWN2", "space_group": "Pnma", "property": "surface energy and work function", "of": {"face": "(0 0 1)", "termination": "N, with W at 0.90 Å beneath it as cut"}, "method": {"name": "r²SCAN on a slab", "program": "dft", "known_error": "In our r²SCAN tests, work functions were 0.2 eV too low on average and up to 0.7 (37 faces of 16 crystals), and five elements' mean surface energies within 21% of measurement; compounds' are untested."}, "notes": ["The surface stress is rough: in our test on one face of a metal, it went from 0.8 to 1.9 N/m with the mesh and the thickness.", "The cut parts a slightly buckled plane of atoms, and a face that ends in the whole plane can have very different values.", "The slab is bare and stoichiometric. A learned potential (PET-OMat) chose its cut and starting positions, from which r²SCAN relaxed it. A reconstruction may have been missed, and no other thickness was tried.", "The values leave out spin–orbit coupling."], "caution": "Some of these results are doubtful; see the notes after them.", "structure": {"cell": {"a": 5.715, "b": 3.191, "c": 10.5}, "sites": [["Y", "4c", 0.0785, 0.25, 0.1458], ["W", "4c", 0.4358, 0.25, 0.9065], ["N", "4c", 0.1651, 0.25, 0.7503], ["N", "4c", 0.2617, 0.25, 0.4927]], "relaxed_in": "r²SCAN", "starting_structure": "a calculated one, made by putting other elements into a structure from the Materials Project or the Crystallography Open Database and relaxing it with the learned potential PET-OMat", "slab": {"atoms": 32, "thickness_A": 10.5, "surface_cell": {"a": 5.71, "b": 6.38, "gamma": 90.0}}}, "values": {"surface_energy_J_per_m2": 2.13, "work_function_eV": 4.27, "tensile_surface_stress_averaged_over_directions_N_per_m": 1.7, "outer_atoms_move_out_from_slab_middle_A": {"N": {"least": -0.24, "greatest": -0.06}}}, "ground_state": {"method": "r²SCAN", "program": "dft", "energy_above_hull_meV_per_atom": 0, "magnetic_order": "none"}, "notes_on_the_results": {"notes": ["Relaxing doubles the face's cell.", "It moves N atoms by up to 1.5 Å, so the values are of a face that has rearranged, and may no longer end as it was cut.", "The cut breaks 21.9 Y–N (2.44 Å), 11.0 W–N (2.14 Å), 11.0 W–W (2.63 Å), 11.0 Y–W (3.24 Å) and 11.0 Y–Y (3.57 Å) bonds per nm², for the two new faces together."]}, "run_times": {"this_property": ["The learned potential PET-OMat, first guess at the structure, which DFT may not use (16 atoms): 11 s on 4 vCPUs (AMD EPYC).", "The learned potential PET-OMat, screening and relaxations of candidate slabs, 3 runs (at most 112 atoms): from 79 s (1 face) to 4.0 min (15 faces) on 16 vCPUs, summing to 7.2 min.", "r²SCAN relaxation in a fixed cell, 2 runs (80 atoms, 18 k-points, cell with vacuum, 7 steps): 80 to 99 s each on 16 vCPUs (AMD EPYC).", "r²SCAN single point (80 atoms, 45 k-points, cell with vacuum): 1.8 min on 16 vCPUs (AMD EPYC).", "r²SCAN single point (16 atoms, 1,215 k-points): 91 s on 4 vCPUs (AMD EPYC 9R45).", "r²SCAN single point (80 atoms, 45 k-points, cell with vacuum): 6 s on one H100 GPU.", "r²SCAN relaxation in a fixed cell, 2 runs (32 atoms, cell with vacuum): 49 s (42 k-points, 7 steps) and 51 s (48 k-points, 8 steps) on 16 vCPUs (AMD EPYC).", "r²SCAN single point, 4 runs: from 21 s (16 atoms, 1,224 k-points) to 47 s (32 atoms, 90 k-points, cell with vacuum) on 16 vCPUs (AMD EPYC), summing to 2.4 min.", "Together these used 4.4 vCPU-hours and 6 s of an H100.", "These runs were for 4 cuts of its faces together."]}}